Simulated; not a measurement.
{"formula": "Ta2WGe6", "space_group": "C222", "property": "plasma frequency and Fermi velocity", "method": {"name": "r²SCAN", "program": "The DFT code and BoltzTraP2 26.3.1", "known_error": "In our tests on 28 metals, its plasma frequencies missed the measured ones by 13% in the median and were mostly too high, most of all in the magnets Fe and FeSn, at 1.7 and 2.6 times the measured."}, "notes": ["BoltzTraP2 interpolated the bands from 248 irreducible k-points. The sums over the Fermi surface are at 300 K, without spin–orbit coupling. The plasma frequency is Drude's, unscreened. All electrons are taken to have one mean free path λ, which isn't calculated. Correlations that make electrons heavier are left out."], "structure": {"cell": {"a": 4.914, "b": 8.587, "c": 6.702}, "sites": [["Ta", "4k", 0.25, 0.25, 0.6645], ["W", "2a", 0, 0, 0], ["Ge", "4g", 0, 0.3346, 0], ["Ge", "8l", 0.2463, 0.4195, 0.3311]], "relaxed_in": "r²SCAN", "starting_structure": "a calculated one from the Alexandria database"}, "values": {"plasma_frequency_eV": 2.83, "rms_fermi_velocity_1e5_m_per_s": 4.35, "resistivity_times_mean_free_path_1e-16_ohm_m2": 29.2, "lowest_plasma_frequency_eV": 2.62, "highest_plasma_frequency_eV": 3.14, "resistivity_times_mean_free_path_along_best_axis_1e-16_ohm_m2": 24.3, "resistivity_times_mean_free_path_along_worst_axis_1e-16_ohm_m2": 35.5}, "ground_state": {"method": "r²SCAN", "program": "dft", "energy_above_hull_meV_per_atom": 90, "magnetic_order": "none"}, "notes_on_the_results": {"notes": ["The plasma frequency is 3.14 eV along a, 2.70 along c and 2.62 along b, with a root mean square of 2.83. On their own k-mesh, these sums have 0.25 states per eV and atom at the Fermi level.", "The resistivity times λ is 24.3 × 10⁻¹⁶ Ω m² along a, 29.9 along b and 35.5 along c, with a harmonic mean of 29.2."]}, "run_times": {"this_property": ["r²SCAN single point with band energies (9 atoms, 320 k-points, bands at 108 k-points): 27 s on 4 vCPUs (AMD EPYC).", "r²SCAN single point with band energies, 2 runs (9 atoms, 320 k-points): 17 s (bands at 248 k-points) and 19 s (bands at 320 k-points) on 16 vCPUs (AMD EPYC).", "BoltzTraP2, band interpolation and Boltzmann transport, 2 runs (9 atoms, 4 bands): 6 s (248 irreducible k-points) and 7 s (108 irreducible k-points) on 4 vCPUs (AMD EPYC).", "Together these used 12 vCPU-minutes."]}}